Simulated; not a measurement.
{"formula": "CsRb5H6", "space_group": "C2/m", "property": "refractive index and optical absorption", "method": {"name": "r²SCAN+rVV10 by independent particles, moved to HSE06's gap, without excitons, local fields, phonons or spin–orbit coupling", "program": "dft", "known_error": "In our tests on 54 crystals with direct gaps over 1.2 eV, it missed the refractive index measured below the gap by 3% on average, while Abbe numbers were about a quarter too high, and absorption near the edge was often only half the measured."}, "notes": ["The onsets share the error of HSE06's gap. In our tests on 150 semiconductors to which it gave 1 to 4 eV, HSE06 missed the measured gap by 0.3 eV on average, and was up to about 1 eV too narrow in ionic ones.", "The remaining notes are on the crystal's structure and ground state.", "The gap in r²SCAN+rVV10 is typically 20 to 30% too narrow, by our tests."], "structure": {"cell": {"a": 7.363, "b": 12.75, "c": 7.355, "beta": 109.49}, "sites": [["Cs", "2a", 0, 0, 0], ["Rb", "2d", 0, 0.5, 0.5], ["Rb", "4g", 0, 0.3334, 0], ["Rb", "4h", 0, 0.1666, 0.5], ["H", "4i", 0.2588, 0, 0.7433], ["H", "8j", 0.2428, 0.3276, 0.7458]], "relaxed_in": "r²SCAN+rVV10", "starting_structure": "a calculated one from the Alexandria database"}, "values": {"refractive_index_at_long_wavelengths": 1.63, "electronic_permittivity": 2.66, "refractive_index_at_589_nm": 1.68, "birefringence_at_long_wavelengths": 0.0, "birefringence_at_589_nm": 0.0, "abbe_number": 16, "onset_of_direct_absorption_at_1_per_μm_eV": 3.73, "onset_above_band_gap_eV": 0.01, "onset_of_direct_absorption_at_10_per_μm_eV": 3.99, "direct_absorption_at_589_nm_per_μm": 0, "efficiency_of_an_ideal_solar_cell_0.5_μm_thick_by_direct_absorption_percent": 0.5}, "ground_state": {"method": "r²SCAN+rVV10", "program": "dft", "energy_above_hull_meV_per_atom": 5, "magnetic_order": "none"}, "notes_on_the_results": {"notes": ["Every transition is moved up by 0.67 eV, which makes the least direct gap 3.72 eV, as in HSE06. That is also its band gap.", "The transition across r²SCAN+rVV10's least direct gap, at Γ, is allowed: its Kane energy 2|p|²/m is 1.84 eV, as a mean over polarisations.", "The polarisations' onsets lie close together: their spread, from where one reaches 1 per μm to where all do, is 0.02 eV.", "Up to 11 eV, the mean ε₂, smoothed by 0.1 eV, has peaks of 2.1 at 5.3 eV, 3.0 at 6.7 eV, 2.8 at 8.1 eV and 1.1 at 9.8 eV."]}, "run_times": {"this_property": ["HSE06 single point with band energies (12 atoms, 3×3×3 k-mesh, bands at 5 k-points): 16 s on 16 vCPUs (Intel Xeon).", "r²SCAN+rVV10 single point with independent-particle optics (12 atoms, 60 k-points, 30-point k-mesh for the optics, 89 bands, k·p interpolation between the k-points): 47 s on 4 vCPUs (Intel Xeon).", "r²SCAN+rVV10 single point with independent-particle optics (12 atoms, 60 k-points, 1 k-point for the optics, 26 empty bands): 32 s on 4 vCPUs (Intel Xeon).", "Together these used 9.5 vCPU-minutes."]}}